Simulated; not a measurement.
{"formula": "Ca5MnO6", "space_group": "C2/m", "property": "band gap and magnetic moments under pressure", "method": {"name": "r²SCAN+U (U = 1.7 eV on Mn), from cells of slightly less and more volume with the shape and atoms relaxed, at 0 K", "program": "dft", "known_error": "In our tests of r²SCAN on nine mostly stiff crystals without moments, the gap's dE/d ln V was on average 1.0 eV from the measured one and its dE/dP 7 meV per GPa, though a soft crystal's error per GPa can be many times that, and those tests say nothing of a magnet's slopes."}, "notes": ["The remaining notes are on the crystal's structure and ground state.", "In our tests on oxides of divalent Mn or Ni, the gap in r²SCAN with a U was mostly too narrow, by up to 1.8 eV.", "r²SCAN+U can choose the wrong magnetic order, or give one to a crystal that really has none."], "values": {"gap_slope_with_pressure_meV_per_GPa": -31.4, "gap_slope_with_log_volume_eV": 3.84, "least_direct_gap_slope_with_log_volume_eV": 3.86, "log_moment_slope_with_log_volume": 0.06, "hydrostatic_bulk_modulus_GPa": 122}, "structure": {"cell": {"a": 17.358, "b": 3.354, "c": 5.802, "beta": 109.39}, "sites": [["Ca", "2a", 0, 0, 0], ["Ca", "4i", 0.1647, 0, 0.8299], ["Ca", "4i", 0.335, 0, 0.6657], ["Mn", "2d", 0, 0.5, 0.5], ["O", "4i", 0.0793, 0, 0.4197], ["O", "4i", 0.2491, 0, 0.2521], ["O", "4i", 0.418, 0, 0.0893]], "relaxed_in": "r²SCAN+U (U = 1.7 eV on Mn)", "starting_structure": "a calculated one from the Materials Project"}, "ground_state": {"method": "r²SCAN+U", "program": "dft", "energy_above_hull_meV_per_atom": 16, "band_gap_eV": 3.46, "magnetic_order": "antiferromagnetic"}, "notes_on_the_results": {"notes": ["With 2% less and more volume (steps of 0.02 in ln V), and the shape and atoms relaxed, in the same magnetic order, the pressure changes by +2.55 and −2.34 GPa, which is a bulk modulus of 122 GPa. Each 1% of volume changes a by 0.33%, b by 0.33% and c by 0.34%, and the angles too.", "The r²SCAN+U gap changes by −79 meV when squeezed and by +74 meV when stretched, so dE/d ln V is 3.84 eV and dE/dP is −31.4 meV per GPa.", "The least direct gap changes by −80 meV when squeezed and by +75 meV when stretched, so its dE/d ln V is 3.86 eV and its dE/dP is −31.6 meV per GPa.", "The integral of the spin density's size, which is 0.41 μB per atom, changes by −0.13% when squeezed and by +0.12% when stretched, so d ln m/d ln V is 0.06."]}, "run_times": {"this_property": ["r²SCAN+U relaxation in a fixed cell, 9 runs (24 atoms, 144 k-points, spin-polarised): from 54 s (1 step) to 73 s (3 steps) on 16 vCPUs (AMD EPYC), summing to 9.8 min.", "r²SCAN+U single point with band energies, 3 runs (24 atoms, 144 k-points, bands at 82 k-points, spin-polarised): 53 to 57 s each on 16 vCPUs (AMD EPYC), summing to 2.7 min.", "Together these used 3.3 vCPU-hours."]}}